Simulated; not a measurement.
{"formula": "YIrAl", "space_group": "Pnma", "property": "optical response and colour of a metal", "method": {"name": "r²SCAN", "program": "dft", "known_error": "In our tests on 21 metals, its reflectance near 633 nm missed the measured one by 4 percentage points in the median, but by 19 to 28 in copper, TiN and AuAl₂, and in an earlier test by 38 in VN."}, "notes": ["The spectrum is that of independent particles, without local fields or spin–orbit coupling. The free electrons' damping isn't calculated, but taken as 0.1 eV. The transitions between bands are smeared by 0.1 eV, and their lifetimes, which would smooth peaks and dips, are left out.", "A reflectance is a flat surface's at normal incidence, and the colour is that of its mirror reflection in daylight. They and ε are means over polarisations. The film is free-standing and has that mean ε, and the sunlight is AM1.5G. The sphere is far smaller than the wavelength, and a value for a range is a mean over photon energy. The dip is the lowest clear local minimum from 390 to 750 nm, and its place is only rough.", "The lowest plasmon is taken as the first energy at which ε₁ rises through zero with an ε₂ under 2, or under 5 if that zero is sharp. The strongest peak of energy loss can lie far higher. Over 8 eV ε₁ often grazes zero, so the plasmon can be many eV wide, and another zero could have counted. Its energy hasn't been tested against measurement."], "values": {"unscreened_plasma_energy_of_free_electrons_eV": 3.53, "least_unscreened_plasma_energy_over_polarisations_eV": 2.08, "polarisation_of_plasmon_and_onset": "along b", "lowest_plasmon_eV": 15.35, "interband_onset_eV": null, "reflectance_percent": {"450 nm": 55, "550 nm": 47, "633 nm": 53, "650 nm": 54}, "permittivity_at_633_nm": {"ε1": -1.8, "ε2": 16}, "dip_in_reflectance": {"wavelength_nm": 560, "reflectance_percent": 47}, "interband_ε2": {"0.5 eV": 55, "0.75 eV": 39, "1 eV": 44, "1.25 eV": 34, "1.5 eV": 23, "2 eV": 15, "3 eV": 17, "5 eV": 6.6}, "plasmonic_quality_−ε1/ε2_at_633_nm": 0.11, "colour_CIELAB": {"L*": 75, "a*": 4, "b*": -6, "C*": 7}, "sunlight_absorbed_by_an_opaque_piece_percent": 42, "daylight_through_a_10_nm_film_percent": 27, "width_of_hyperbolic_range_eV": 0.0, "absorption_of_a_small_sphere_in_water_um2_per_um3": {"400 to 700 nm": 14, "700 to 1350 nm": 5.0}, "mean_interband_ε2_from_800_to_2500_nm": 38}, "structure": {"cell": {"a": 6.869, "b": 4.219, "c": 7.904}, "sites": [["Y", "4c", 0.0311, 0.25, 0.1794], ["Ir", "4c", 0.2701, 0.25, 0.8794], ["Al", "4c", 0.1387, 0.25, 0.5603]], "relaxed_in": "r²SCAN", "starting_structure": "a calculated one from the Materials Cloud three-dimensional crystals database, as copied in the data set Massive Atomic Diversity"}, "ground_state": {"method": "r²SCAN", "program": "dft", "energy_above_hull_meV_per_atom": 0, "magnetic_order": "none"}, "notes_on_the_results": {"notes": ["The free electrons' plasma energy is 3.53 eV (3.7 along a, 4.4 along b and 2.1 along c). The plasmon is given for light polarised along b, where the crystal conducts best. That polarisation's ε₁ first rises through zero at 0.81 eV, but with an ε₂ of 41 that is too damped to count as a plasmon. The lowest zero that is sharp, or has little loss, is the plasmon at 15.35 eV.", "Up to 8 eV, the mean ε₂ of the transitions between bands has a local peak of 20 at 2.6 eV. For light polarised along b, the ε₂ of the transitions between bands is already over 1 at 0.3 eV, the lowest energy that is looked at, so no onset is given. A clear window, in which it stays under 1 just above the plasmon, is looked for only where the plasmon lies under 5 eV.", "At 633 nm, by axis, ε is −5.2 + 16i along a, −2.6 + 18i along b and 2.5 + 15i along c. Depending on the polarisation, it reflects 58% along a, 55% along b and 47% along c, a contrast of 11 points.", "The absorption of a small sphere of it in water has no strong, clear peak between 0.5 and 5 eV, but rises to 74 μm² per μm³ by 5 eV. The sphere's plasmon needs ε₁ near −3.5 and a small ε₂.", "From 0.3 eV, the lowest energy that is looked at, to 1.22 eV, ε₁ is negative for one polarisation and positive for another, and that is the widest of several such stretches. But to count as hyperbolic it has to be larger in size than ε₂ in both, and no such range is 0.05 eV wide. Within that stretch it comes nearest at 0.69 eV, where ε is −19 + 55i along a, −19 + 37i along b and 19 + 39i along c."]}, "run_times": {"this_property": ["r²SCAN single point with independent-particle optics (12 atoms, 280 k-points, 107 empty bands): 30 min on 4 vCPUs (AMD EPYC)."]}}